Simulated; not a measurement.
{"formula": "Ca2GeAs2", "space_group": "P2_1/c", "property": "relaxed structure and formation energy", "method": {"name": "r²SCAN", "program": "dft", "known_error": "On compounds other than oxides and halides in our tests, it missed measured formation enthalpies by 0.06 eV per atom and volumes by 1.6% on average. Its competing phases and elements may have used any of our builds. Put on one zero, their energies agreed within 0.13 meV per atom in nine of ten, but about one magnetic run in fifty ended in another state."}, "notes": ["A learned potential took the relaxation's first steps, and DFT finished it. No distortion of lower symmetry was looked for, except any that an order of spins or orbitals brings, so the crystal may be unstable against one.", "The hull is built from a list of measured and predicted phases of these elements, in the same method. Most of those were relaxed by a learned potential and then loosely by DFT, which in a few left the potential's cell as it was.", "A label such as Ca1 counts that element's sites, in the structure's order.", "The formation energy is relative to fcc Ca, diamond Ge and black As (not its usual form).", "Our list of phases has no other structure of this formula, so none was compared."], "caution": "Some of these results are doubtful; see the notes after them.", "values": {"formation_energy_eV_per_atom": -0.979, "energy_above_hull_meV_per_atom": 56, "cohesive_energy_eV_per_atom": 3.74, "band_gap_eV": 0.65, "gap_is_direct": false, "least_direct_gap_eV": 0.94, "density_g_per_cm3": 4.12, "volume_Å3_per_atom": 24.4, "magnetic_order": "none", "dimensions_of_bonding": 3, "is_polar": false, "nearest_neighbours_Å": {"Ge–As": 2.38, "Ca–As": 2.93}, "neighbours": {"Ca1": "6 As at 2.95 to 3.17 Å [CaAs₆ octahedron, angles 82 to 98°]", "Ca2": "6 As at 2.93 to 3.54 Å, 2 Ge at 3.06 Å and 1 Ca at 3.33 Å [CaAs₆ trigonal prism]", "Ge": "2 As at 2.38 and 2.39 Å, 1 Ge at 2.45 Å and 2 Ca at 3.06 Å", "As1": "1 Ge at 2.39 Å and 6 Ca at 2.93 to 3.54 Å", "As2": "1 Ge at 2.38 Å and 6 Ca at 3.01 to 3.34 Å"}, "lowest_mixture_of_other_formulas": [{"formula": "Ca4GeAs4", "space_group": "P-43n", "share_of_atoms": 0.9, "formation_energy_eV_per_atom": -1.149, "structure_is_by_analogy": true}, {"formula": "Ge", "share_of_atoms": 0.1}], "energy_above_that_mixture_meV_per_atom": 56}, "structure": {"cell": {"a": 8.102, "b": 8.812, "c": 7.094, "beta": 105.52}, "sites": [["Ca", "4e", 0.0015, 0.1313, 0.2509], ["Ca", "4e", 0.4675, 0.1637, 0.102], ["Ge", "4e", 0.3556, 0.5487, 0.9862], ["As", "4e", 0.2246, 0.1122, 0.6765], ["As", "4e", 0.2423, 0.6171, 0.6512]], "relaxed_in": "r²SCAN", "before_relaxation": {"source": "a guess, made by putting other elements into another crystal's structure, and relaxing or resizing it with learned potentials", "space_group": "P2_1/c", "cell": {"a": 8.113, "b": 8.84, "c": 7.069, "beta": 105.09}, "sites": [["Ca", "4e", 0.0025, 0.1295, 0.2511], ["Ca", "4e", 0.4639, 0.1644, 0.0944], ["Ge", "4e", 0.3573, 0.5523, 0.9907], ["As", "4e", 0.2233, 0.114, 0.6742], ["As", "4e", 0.2446, 0.6184, 0.6508]]}}, "notes_on_the_results": {"notes": ["With a gap as narrow as this crystal's, r²SCAN can put the wrong valley lowest, as it does in Ge.", "Through its 6 As, Ca1 shares a face with 1 Ca, edges with 9 Ca, and corners with 9 Ca (Ca–As–Ca 127 to 176°). Through its 6 As, Ca2 shares faces with 2 Ca, edges with 7 Ca, and corners with 9 Ca (Ca–As–Ca 127 to 176°). That count leaves out Ge.", "The relaxed crystal is itself among the listed phases, one built by analogy with a form of Ba₂GeAs₂.", "No moments survive from a start with parallel spins.", "The band gap is indirect, from the zone-boundary point k = (0, 0.5, 0) to a point near k = (0.12, 0, 0.37). The least direct gap lies at Γ. Here k is in the reciprocal axes of the conventional cell.", "At its size, the gap in r²SCAN is typically 20 to 40% too narrow, by our tests, and can be under half the real one."]}, "run_times": {"relaxation_and_ground_state": ["The learned potential PET-MAD, first guess at the structure, which DFT may not use (20 atoms): 11 s on 4 vCPUs (AMD EPYC).", "r²SCAN single point (20 atoms, 24 k-points, spin-polarised): 39 s on 4 vCPUs (AMD EPYC).", "r²SCAN single point (20 atoms, 90 k-points): 16 s on 16 vCPUs (AMD EPYC).", "r²SCAN relaxation (20 atoms, 40 k-points, 7 steps): 20 s on 16 vCPUs (AMD EPYC).", "r²SCAN single point with band energies, 3 runs (20 atoms, 48 k-points): from 12 s (bands at 10 k-points) to 34 s (bands at 113 k-points) on 16 vCPUs (AMD EPYC), summing to 66 s.", "Together these used 31 vCPU-minutes."]}}